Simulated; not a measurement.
{"property": "adsorption energy", "adsorbate": "Mn(EtCp)2", "adsorbate_name": "bis(ethylcyclopentadienyl)manganese", "adsorbate_formula": "C14H18Mn", "surface": "bare Cu(111)", "series": ["Adsorption of compounds of Mn on bare Cu(111), changing the ligands", "Adsorption of the compounds M(EtCp)2 on bare Cu(111), changing the central atom M", "Adsorption of Mn(EtCp)2 on the metals, nitrides and oxides that meet in selective deposition, changing the surface"], "definition": "The energy of the slab with one adsorbate, less those of the relaxed clean slab and the free adsorbate, so that a negative one means binding. It has no zero-point, thermal or spin–orbit term.", "method": "Plane-wave PAW DFT, with a dipole correction and Gaussian smearing of 0.2 eV, extrapolated to none. r²SCAN+rVV10 relaxed the slabs at a cutoff of 570 eV with a shifted 2×2 mesh, and their energies are single points with a shifted 3×3 mesh. rev-vdW-DF2 and vdW-DF2 each relaxed the lowest structure and its references again, with no search of its own (so a looser form may be lower in it) and with the slab scaled to its own lattice, at 510 eV (570 for vdW-DF2). The free adsorbate is in a box, at Γ with 0.01 eV of smearing, relaxed from a conformer that the learned potential OrbMol chose. The DFT code's cutoffs are the middle of a smooth edge, and its single points have its search for lower electronic states. Its runs with the adsorbate are spin-polarised, with a free moment.", "slab": "The slab was cut from the bulk crystal, with 4 atomic layers. The lowest 2 are held at the bulk's places. Its pattern was then repeated in a wider cell. Its cell has 108 Cu, and one adsorbate on one side, which is 0.67 per nm².", "search": "The learned potential PET-MAD with D3 and another learned potential proposed poses from 240 starts and 48 further moves. DFT took a few steps in 14 trials, and went on to relax 5. The search was for the whole molecule, and didn't look for its reactions, whose products may lie much lower. A further search with PET-MAD, from 80 more starts, let the molecule's ligands slip on its metal, and DFT's trials include its best whole poses. Starts were put in contact, so a barrier may lie between the gas and a structure here.", "known_errors": "Against 16 measured energies of NH₃ and small organic molecules on Cu, Ag, Au and Pt, r²SCAN+rVV10 failed our check. It missed them by 0.22 eV on average (31% of their mean), always binding too strongly, and changes between like cases by 0.22 eV (42%). The other methods' errors in the energies were 11% in rev-vdW-DF2, 34% in vdW-DF2 and 55% in RPBE (4 cases). None of those adsorbates had Mn. Against the RPA on its own structures, on Cu, Ru, Mo and TiN, r²SCAN+rVV10 bound molecules more strongly by 0.42 eV on average (44%, in 38 cases), and atoms and radicals by 0.45 eV (12%, in 17). rev-vdW-DF2 did so by 21% and 13%. In 70 random cases, two searches that were at least as thorough as this one differed by over 0.05 eV in five (by up to 1.2 eV, or about 50%), and in a sixth only one of them found a minimum with the molecule whole. So a lower structure is missed in a few per cent or more. In 25 cases, 1.3 to 2 times the area moved the energy by 0.02 eV on average (1%), and 0.19 at most. On ten metallic faces two more held layers moved CO's and O's energies by 0.06 eV on average (2%), and by 0.13 at most.", "notes": ["Relaxed again without the slab, the molecule ended 0.42 eV below its first form in r²SCAN+rVV10, and the energies count from that lower one, which needn't be the lower in the other functionals."], "adsorption_energy_eV": {"r²SCAN+rVV10": -1.25, "rev-vdW-DF2": -1.02, "vdW-DF2": -0.9}, "agreement": "The 3 functionals agree on the sign. They span 0.35 eV, or 28% of r²SCAN+rVV10's value.", "log10_of_the_desorption_rate_per_s": {"about": "Only an estimate, which takes the binding energy for the barrier. Its prefactor of 1e16 per second is assumed, and could be off by two or three powers of ten. Each 0.1 eV of error in the energy is about another, and r²SCAN+rVV10 mostly binds too strongly, so the true rate is probably higher, and may lie outside the range. A reaction may come first.", "150 °C": {"r²SCAN+rVV10": 1, "range_over_the_functionals": [1, 5]}, "300 °C": {"r²SCAN+rVV10": 5, "range_over_the_functionals": [5, 8]}}, "in_r²SCAN+rVV10": {"geometry": {"about": "A bond here is a distance within 0.4 Å of the sum of two covalent radii, or 0.3 Å with H.", "binding": "No atom of it is within bonding distance of the surface, and it has no ordinary hydrogen bond.", "pair_that_comes_nearest_to_a_bond_ang": {"adsorbate H to surface Cu": 2.49}, "height_of_its_lowest_C_over_the_outermost_Cu_ang": 3.4, "its_most_changed_bonds_free_and_adsorbed_ang": {"Mn–C": [[2.153, 2.164], [2.131, 2.141], [2.154, 2.164], [2.131, 2.14]]}, "largest_move_in_the_slab_but_for_H_ang": {"Cu": 0.02}, "shortest_distance_to_its_periodic_images_ang": 2.9}, "parts_of_the_energy_eV": {"straining_the_slab": 0.0, "straining_the_adsorbate": 0.02, "between_its_periodic_images_without_the_slab": -0.01, "joining_the_two_in_those_shapes": -1.26}, "rVV10's_term_within_the_whole_eV": -0.7, "bader_charges_e": {"net_on_the_adsorbate's_atoms": 0.32}, "dipole_of_the_free_adsorbate_debye": 0.45, "work_function_clean_and_covered_eV": [4.94, 3.55], "d_band_centre_of_the_clean_site_from_the_fermi_level_eV": {"Cu": -2.6}, "moments_muB": {"free_adsorbate": 1.0, "clean_slab": 0.0, "slab_with_the_adsorbate": 1.5, "of_which_on_the_adsorbate_by_hirshfeld": 1.48}, "other_relaxed_structures": [{"binding": "Its C is near enough to the surface's Cu for a long or partial bond.", "closest_bonds": ["adsorbate C (which had bonds to 2 C, 1 H and 1 Mn) to surface Cu, 2.73 Å"], "energy_from_the_same_zero_eV": -1.22}, {"binding": "2 of its C are each bonded to 1 Cu of the surface.", "closest_bonds": ["adsorbate C (which had bonds to 2 C, 1 H and 1 Mn) to surface Cu, 2.45 Å", "adsorbate C (which had bonds to 2 C, 1 H and 1 Mn) to surface Cu, 2.46 Å"], "moment_muB": 4.85, "energy_from_the_same_zero_eV": -1.05}], "structure": {"about": "In Å, from the slab's nearest atom, with z along the outward normal.", "cell_ang": [[13.081, 0.0, 0.0], [-6.541, 11.329, 0.0], [0.0, 0.0, 30.0]], "adsorbate": ["Mn -0.09 1.23 4.60", "C -0.23 3.03 5.60", "C 0.14 3.33 4.25", "C 1.38 4.04 3.79", "C 1.13 5.54 3.62", "C -0.90 2.85 3.42", "C -1.91 2.26 4.21", "C -1.51 2.37 5.58", "H 0.34 3.28 6.48", "H 1.70 3.62 2.83", "H 2.19 3.87 4.50", "H 2.03 6.04 3.25", "H 0.33 5.72 2.91", "H 0.85 6.01 4.57", "H -0.88 2.88 2.33", "H -2.80 1.78 3.84", "H -2.06 2.03 6.44", "C 0.03 -0.57 5.60", "C -0.32 -0.86 4.24", "C -1.54 -1.57 3.75", "C -1.30 -3.07 3.59", "C 0.74 -0.38 3.43", "C 1.73 0.21 4.24", "C 1.30 0.09 5.60", "H -0.56 -0.82 6.46", "H -2.38 -1.40 4.44", "H -1.84 -1.15 2.78", "H -1.04 -3.54 4.55", "H -0.47 -3.26 2.90", "H -2.19 -3.57 3.19", "H 0.75 -0.40 2.34", "H 2.63 0.69 3.89", "H 1.84 0.43 6.47"], "nearest_atoms_of_the_slab": ["Cu 0.00 0.00 0.00", "Cu 0.01 2.51 0.00", "Cu -2.18 -1.26 0.02", "Cu -2.18 3.77 0.01", "Cu 2.18 3.77 0.02", "Cu 2.19 -1.26 0.01", "Cu 0.00 5.03 0.01", "Cu 0.00 -2.52 0.01", "Cu -2.18 1.25 0.02", "Cu -2.18 -3.78 0.02", "Cu 2.19 1.26 0.02", "Cu 2.19 6.29 0.02", "Cu 0.00 -5.04 0.02", "Cu 0.00 7.55 0.02", "Cu -2.18 6.29 0.02"]}}, "as_the_other_functionals_relaxed_it": {"rev-vdW-DF2": {"lattice_longer_by_percent": 1.3, "distance_from_its_H_to_Cu_ang": 2.57}, "vdW-DF2": {"lattice_longer_by_percent": 5.4, "distance_from_its_H_to_Cu_ang": 2.68}}, "orbital_levels_from_the_vacuum_eV": {"about": "An empty level within 1.2 eV of the vacuum is left out.", "r²SCAN+rVV10": {"free_adsorbate": {"highest_filled": -3.43, "lowest_empty": -2.33}}}, "runs_below": "They are those on the slab with its adsorbate, and any that ran out of memory. The references' had like inputs, and are left out with their warnings. The first steps were stopped after six on purpose, which the DFT code can call a failure.", "run_times": ["run in the DFT code that needed more memory, 4 runs: 18 to 453 s each on 8 vCPUs (AMD EPYC, Intel Xeon).", "relaxations with a learned potential, and not DFT (141 atoms): 39 s on one shared H100.", "search for poses with the learned potential PET-MAD-S 1.6.0 and D3, 2 runs (141 atoms): 2,570 to 2,720 s each on 16 vCPUs (AMD EPYC, Intel Xeon).", "r²SCAN+rVV10 first steps from several poses in the DFT code, 4 runs (141 atoms): 2,669 to 5,353 s each on 16 vCPUs (AMD EPYC).", "r²SCAN+rVV10 relaxation, 7 runs (141 atoms): 920 to 3,204 s each on 16 vCPUs (AMD EPYC).", "r²SCAN+rVV10 single point, 4 runs (141 atoms): 446 to 1,270 s each on 32 vCPUs (AMD EPYC, Intel Xeon).", "rev-vdW-DF2 relaxation (141 atoms): 1,258 s on 16 vCPUs (AMD EPYC).", "rev-vdW-DF2 single point (141 atoms): 706 s on 32 vCPUs (AMD EPYC).", "vdW-DF2 relaxation (141 atoms): 2,842 s on 16 vCPUs (AMD EPYC).", "vdW-DF2 single point (141 atoms): 476 s on 60 vCPUs (AMD EPYC)."]}